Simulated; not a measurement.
{"formula": "Ni12PtGa3", "space_group": "P4/mmm", "property": "magnetic moments under pressure", "method": {"name": "r²SCAN, from cells of slightly less and more volume with the shape and atoms relaxed, at 0 K", "program": "dft", "known_error": "In our tests of r²SCAN on three strongly magnetic metals, the net moment's fall with pressure was within 12% of the measured one in two of them, but three times too small in YFe₂, and in 29 crystals whose d ln m/d ln V was 1 or more, another meta-GGA found no magnetic order in half, and typically differed by a factor of two in the rest."}, "notes": ["The values leave out spin–orbit coupling.", "The remaining notes are on the crystal's structure and ground state.", "r²SCAN can give a metal moments that are too large, or that the real one lacks, and can choose the wrong order."], "structure": {"cell": {"a": 3.569, "c": 14.187}, "sites": [["Ni", "1a", 0, 0, 0], ["Ni", "1b", 0, 0, 0.5], ["Ni", "2g", 0, 0, 0.2525], ["Ni", "4i", 0, 0.5, 0.1288], ["Ni", "4i", 0, 0.5, 0.3763], ["Pt", "1c", 0.5, 0.5, 0], ["Ga", "1d", 0.5, 0.5, 0.5], ["Ga", "2h", 0.5, 0.5, 0.2539]], "relaxed_in": "r²SCAN", "starting_structure": "a calculated one from the Alexandria database"}, "values": {"log_moment_slope_with_log_volume": 1.44, "hydrostatic_bulk_modulus_GPa": 206}, "ground_state": {"method": "r²SCAN", "program": "dft", "energy_above_hull_meV_per_atom": 21, "magnetic_order": "ferromagnetic"}, "notes_on_the_results": {"notes": ["With 2% less and more volume (steps of 0.02 in ln V), and the shape and atoms relaxed, in the same magnetic order, the pressure changes by +4.31 and −3.91 GPa, which is a bulk modulus of 206 GPa. Each 1% of volume changes a by 0.33% and c by 0.34%.", "The integral of the spin density's size, which is 0.46 μB per atom, changes by −2.94% when squeezed and by +2.83% when stretched, so d ln m/d ln V is 1.44. The net moment changes by −0.145 and +0.139 μB per formula unit."]}, "run_times": {"this_property": ["r²SCAN relaxation in a fixed cell, 7 runs (16 atoms, 484 k-points, spin-polarised): from 36 s (1 step) to 88 s (3 steps) on 16 vCPUs (Intel Xeon), summing to 7.1 min."]}}